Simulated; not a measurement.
{"step": "N2H4* + O* → NH2NH* + OH*", "covered_by": "O*, 15 in the cell, or 13.5 a nm²", "face": "Mo(321)", "about": "Part of a network of reactions for the thermal atomic layer deposition of Mo on itself. The slab was cut from the crystal at rev-vdW-DF2's lattice (a = 3.149 Å), and is 8.2 Å thick, with its lowest 45% of atoms held. It has narrow (110) terraces, between close-packed steps. In rev-vdW-DF2's tests of this slab with Cl, CO and an adatom, a finer k-mesh than the energies' moved an energy of adsorption by up to 0.02 eV (0.9%), a wider cell (where the site was the same) by 0.010 eV (0.5%), and more held layers by 0.007 eV (0.4%), where the percentages are of those energies' mean size.", "method": "Plane-wave PAW DFT in our DFT code. rev-vdW-DF2 made the structures and vibrations, from starts that learned potentials proposed, and r²SCAN+rVV10, optB88-vdW and RPBE are single points on those structures. optB88-vdW is close kin to rev-vdW-DF2, so their agreement shows little. RPBE has no dispersion, so it binds large fragments too weakly, to the slab and to each other. A star marks what is adsorbed. Energies are electronic, with no zero-point energy unless they say so. PET-MAD ran with D3 dispersion. The slab is Mo66, with its lowest 30 atoms held, in a cell of 1.11 nm² by 25 Å, with a dipole correction. Its k-mesh is 2×2 shifted for structures and 3×3 for energies, which are extrapolated from a Gaussian smearing of 0.2 eV. Each energy had a search for lower electronic states. rev-vdW-DF2's also tested for a magnet, and the other methods have spin only where it found one. In a bond or a structure the slab's atoms are marked (s) and the layer's (l), and z is from the slab's highest atom under the layer alone. Atoms count as bonded within 1.22 times the sum of their covalent radii plus 0.1 Å, and hollows of different stacking aren't told apart. Wavenumbers are with the slab held still, so by the reduced mass the stretch of a bond to one of its atoms is too low, by up to about half where that atom is much the lighter. The layer is held still too, so the stretch of a heavy atom's bond to one of its light atoms can be several times too low. The layer's copies are spectators, and whatever the equation names is added to them. Every structure has that same count, which stay whole on the slab but are arranged anew, and its energy is taken against the layer alone, as its own search arranged it, which needn't be the lowest way. What is added can squeeze the spectators into the rest of a small cell, which can cost more than on a wide face at this coverage. Only a metal atom that is added, bare or in a complex, may bond to spectators, and not if one of its ligands is their like. Any other bond to one counts as another species, and so as another step. Whether such a layer would form, or last at a process's temperature, isn't tested here. Each reactant and product is at its lowest found, in a cell of its own with the whole layer.", "the_layer_alone_in_rev-vdW-DF2": {"copies_by_their_bonds": {"O to 3 Mo": 7, "O to 4 Mo": 5, "O to 2 Mo": 3}}, "search": "The learned potential PET-MAD began 18 scans and 40 guesses with the bonds half made, tried tops in 64 further arrangements of the spectators, and refined the lowest. DFT tried 3 of its lowest paths, and a lower one may exist. Moves between sites, of the spectators too, are taken to be faster than the step.", "known_errors": ["Against 15 barriers of small molecules on Ru, Rh, Ir and NiAl, derived from measurements (three are those of functionals that match molecular beams, one of them RPBE), the mean absolute error was 0.41 eV (46% of the mean size) in rev-vdW-DF2, 0.50 (55%) in r²SCAN+rVV10, 0.35 (39%) in optB88-vdW and 0.16 (18%) in RPBE. On average rev-vdW-DF2 put the 7 from the gas 0.56 eV (77%) too low, the 5 splittings on the surface 0.29 eV (31%) too low and the 3 recombinations 0.28 eV (22%) too high. In rev-vdW-DF2, 29 differences between them of over 0.2 eV (0.87 on average) were 58% off, and 86% had the right sign. So rev-vdW-DF2 missed our pass mark (0.2 eV and 25%, with differences under 50% off and 85% right in sign). RPBE met it. Trends between faces are barely tested. No measured case had a halogen, a precursor or a large ligand, or was on Mo or a silicide.", "That check is of clean faces. Among spectators only two values were checked, water's binding among O on Ru and CO's barrier to burning among O on Rh (with 0.44 of a layer, against the measured 0.5), and the mean absolute error was 0.18 eV (20% of the mean size) in rev-vdW-DF2, 0.33 (37%) in r²SCAN+rVV10, 0.18 (21%) in optB88-vdW and 0.27 (30%) in RPBE. These are too few for a pass.", "A lower arrangement may exist. A fragment that is no step's reactant has seldom had such a start.", "Of 161 random states and tops on covered faces, a search twice as long from another seed found one lower by over 0.1 eV for 29 (18%), by 1.12 eV at most, and only a higher one for 25. It found one for 1 of the 2 that had none.", "In 14 random cases with no spin in the narrower cells, VASP's r²SCAN+rVV10 gave the saddles' heights over their two ends within 0.008 eV of this program's on average (1.0% of their mean size), and 0.04 eV at worst."], "outcome": "The top is a saddle that was converged on DFT's forces, with a negative curvature along its mode. DFT relaxations from its two sides gave the structures before and after it. Those could stop at 0.05 eV/Å, so either may be a shelf and no true minimum.", "top_above_the_products_eV": {"covered": {"rev-vdW-DF2": 1.43, "r²SCAN+rVV10": 1.54, "optB88-vdW": 1.43, "RPBE": 1.44, "range": "0.11 eV, 8% of their mean size (0.11 eV without RPBE)"}, "clean": {"rev-vdW-DF2": 0.78, "r²SCAN+rVV10": 0.9, "optB88-vdW": 0.79, "RPBE": 0.89}}, "in_rev-vdW-DF2": {"apart": {"N2H4*": "N to 1 Mo (×2)", "O*": "O to 3 Mo", "NH2NH*": "N to 2 Mo; N to 1 Mo", "OH*": "O to 2 Mo"}, "along_the_path": {"before": {"eV_against_the_top_on_the_structures_mesh": -0.97, "parting_N1–H3_Å": 1.03, "forming_H3–O7_Å": 2.42, "bonded": "N to 1 Mo (×2); O to 3 Mo"}, "top": {"eV_against_the_top_on_the_structures_mesh": 0.0, "parting_N1–H3_Å": 1.52, "forming_H3–O7_Å": 1.1, "bonded": "N to 1 Mo (×2); O to 3 Mo"}, "after": {"eV_against_the_top_on_the_structures_mesh": -0.28, "parting_N1–H3_Å": 2.79, "forming_H3–O7_Å": 0.98, "bonded": "N to 1 Mo; N to 2 Mo; O to 3 Mo"}}, "at_the_top": {"bonds_to_the_slab_Å": {"N1–Mo(s)": [2.14], "N4–Mo(s)": [2.3], "O7–Mo(s)": [2.05, 2.13, 2.14]}, "own_bonds_Å": {"N1–H2": 1.02, "N1–N4": 1.44, "N4–H5": 1.03, "N4–H6": 1.03, "H3–O7": 1.1}, "bader_charge_e": -0.82, "bader_charges_e": {"N1": -0.78, "H2": 0.38, "H3": 0.59, "N4": -0.71, "H5": 0.41, "H6": 0.41, "O7": -1.12}, "work_function_eV": {"the_layer_alone": 6.05, "with_it": 5.31}, "wavenumbers_cm-1": "586i 143 155 258 368 410 435 482 586 641 708 934 1096 1146 1223 1325 1565 1845 3283 3366 3380", "to_the_nearest_spectators_Å": ["N4–O(l) 2.57", "O7–O(l) 2.70", "O7–O(l) 2.70"], "structure_Å": "N1 0.00 0.00 1.87; H2 -0.04 0.77 2.55; H3 -1.15 -0.91 1.46; N4 1.29 -0.64 1.89; H5 2.06 0.03 2.07; H6 1.35 -1.39 2.58; O7 -1.61 -1.20 0.50; Mo(s) -0.13 0.15 -0.26; Mo(s) 1.89 -1.72 -0.05; Mo(s) -0.97 -2.45 -0.98; Mo(s) -2.97 -0.60 -1.01; O(l) 3.08 -2.39 1.30; O(l) -3.53 0.70 0.40; O(l) 0.41 -2.99 0.47"}}, "run_times": ["a search for a fragment's layers with the learned potential PET-MAD (92 atoms): 1,956 s on 16 vCPUs (AMD EPYC).", "anneals by molecular dynamics, and relaxations with a learned potential, and not DFT (81 atoms): 141 s on one shared H100.", "relaxations with a learned potential, and not DFT (81 atoms): 2 s on one shared H100.", "rev-vdW-DF2 relaxation of a slab in our DFT code, 5 runs (81 atoms): 82 to 130 s each on 16 vCPUs (AMD EPYC).", "rev-vdW-DF2 single point on a slab in our DFT code, with a search for lower electronic states, 3 runs (81 to 88 atoms): 31 to 858 s each on 16 vCPUs (AMD EPYC, Intel Xeon).", "a search for a fragment's poses with the learned potential PET-MAD (72 atoms): 180 s on 16 vCPUs (AMD EPYC).", "a search for a step's saddles with the learned potential PET-MAD, 2 runs (73 to 88 atoms): 993 to 1,747 s each on 16 vCPUs (AMD EPYC, Intel Xeon).", "a search for a fragment's poses among spectators with the learned potential PET-MAD (87 atoms): 511 s on 16 vCPUs (Intel Xeon).", "rev-vdW-DF2 search for a saddle and its ends in our DFT code, with the learned potential PET-MAD choosing the steps (88 atoms): 1,952 s on 16 vCPUs (Intel Xeon).", "r²SCAN+rVV10 single point on a slab in our DFT code, with a search for lower electronic states, 2 runs (81 to 88 atoms): 199 to 465 s each on 16 vCPUs (AMD EPYC, Intel Xeon).", "optB88-vdW single point on a slab in our DFT code, with a search for lower electronic states, 2 runs (81 to 88 atoms): 66 to 76 s each on 16 vCPUs (AMD EPYC).", "RPBE single point on a slab in our DFT code, with a search for lower electronic states, 2 runs (81 to 88 atoms): 53 to 198 s each on 16 vCPUs (AMD EPYC, Intel Xeon).", "rev-vdW-DF2 force constants of an adsorbate by finite differences in our DFT code, 2 runs (88 atoms): 415 to 580 s each on 16 vCPUs (Intel Xeon)."]}